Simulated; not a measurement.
{"formula": "C9H10ClNO3S", "space_group": "P-1", "property": "electric field gradients and quadrupole couplings", "method": {"name": "r²SCAN+rVV10", "program": "dft", "known_error": "In our tests on 74 crystals, 83 quadrupole couplings of various elements lay typically 10% from the measured ones, and within 25% four times in five, though small ones can be far off."}, "notes": ["The gradients are for atoms at rest. Vzz is the tensor's principal value of largest size. A coupling is the size of eQVzz/h, for the isotope's tabulated quadrupole moment Q (Stone, IAEA, INDC(NDS)-0833, 2021). A site's number counts its element's sites in the structure's order.", "Our tests had no ²H, and no ¹⁴N in a molecule. Where water or a CH₃, NH₃ or NH₄ group turns, a measured coupling is an average, and can be far smaller.", "The remaining notes are on the crystal's structure and ground state.", "In a crystal of molecules, the gap in r²SCAN+rVV10 was typically 35 to 45% narrower than by G₀W₀ in our tests."], "values": {"sites": {"C1": {"Vzz_1e21_V_per_m2": 2.72, "asymmetry": 0.15}, "C2": {"Vzz_1e21_V_per_m2": -2.08, "asymmetry": 0.72}, "C3": {"Vzz_1e21_V_per_m2": 3.32, "asymmetry": 0.29}, "C4": {"Vzz_1e21_V_per_m2": 3.16, "asymmetry": 0.26}, "C5": {"Vzz_1e21_V_per_m2": 3.67, "asymmetry": 0.01}, "C6": {"Vzz_1e21_V_per_m2": 3.6, "asymmetry": 0.63}, "C7": {"Vzz_1e21_V_per_m2": 2.65, "asymmetry": 0.23}, "C8": {"Vzz_1e21_V_per_m2": 1.01, "asymmetry": 0.43}, "C9": {"Vzz_1e21_V_per_m2": 4.7, "asymmetry": 0.32}, "H1": {"Vzz_1e21_V_per_m2": 2.93, "asymmetry": 0.06, "isotope": "2H", "quadrupole_coupling_size_MHz": 0.203, "highest_NQR_line_MHz": 0.155}, "H2": {"Vzz_1e21_V_per_m2": 3.23, "asymmetry": 0.19, "isotope": "2H", "quadrupole_coupling_size_MHz": 0.223, "highest_NQR_line_MHz": 0.178}, "H3": {"Vzz_1e21_V_per_m2": 2.82, "asymmetry": 0.03, "isotope": "2H", "quadrupole_coupling_size_MHz": 0.195, "highest_NQR_line_MHz": 0.148}, "H4": {"Vzz_1e21_V_per_m2": 2.63, "asymmetry": 0.08, "isotope": "2H", "quadrupole_coupling_size_MHz": 0.182, "highest_NQR_line_MHz": 0.14}, "H5": {"Vzz_1e21_V_per_m2": 2.88, "asymmetry": 0.06, "isotope": "2H", "quadrupole_coupling_size_MHz": 0.199, "highest_NQR_line_MHz": 0.153}, "H6": {"Vzz_1e21_V_per_m2": 2.86, "asymmetry": 0.05, "isotope": "2H", "quadrupole_coupling_size_MHz": 0.198, "highest_NQR_line_MHz": 0.151}, "H7": {"Vzz_1e21_V_per_m2": 2.75, "asymmetry": 0.02, "isotope": "2H", "quadrupole_coupling_size_MHz": 0.19, "highest_NQR_line_MHz": 0.143}, "H8": {"Vzz_1e21_V_per_m2": 2.81, "asymmetry": 0.03, "isotope": "2H", "quadrupole_coupling_size_MHz": 0.194, "highest_NQR_line_MHz": 0.147}, "H9": {"Vzz_1e21_V_per_m2": 2.86, "asymmetry": 0.07, "isotope": "2H", "quadrupole_coupling_size_MHz": 0.197, "highest_NQR_line_MHz": 0.152}, "H10": {"Vzz_1e21_V_per_m2": 2.69, "asymmetry": 0.1, "isotope": "2H", "quadrupole_coupling_size_MHz": 0.186, "highest_NQR_line_MHz": 0.144}, "O1": {"Vzz_1e21_V_per_m2": 12.3, "asymmetry": 0.08, "isotope": "17O", "quadrupole_coupling_size_MHz": 7.63, "highest_NQR_line_MHz": 2.29}, "O2": {"Vzz_1e21_V_per_m2": -14.6, "asymmetry": 0.13, "isotope": "17O", "quadrupole_coupling_size_MHz": 9.03, "highest_NQR_line_MHz": 2.7}, "O3": {"Vzz_1e21_V_per_m2": 11.4, "asymmetry": 0.17, "isotope": "17O", "quadrupole_coupling_size_MHz": 7.08, "highest_NQR_line_MHz": 2.11}, "N": {"Vzz_1e21_V_per_m2": -8.38, "asymmetry": 0.39, "isotope": "14N", "quadrupole_coupling_size_MHz": 4.14, "highest_NQR_line_MHz": 3.51}, "S": {"Vzz_1e21_V_per_m2": 6.73, "asymmetry": 0.29, "isotope": "33S", "quadrupole_coupling_size_MHz": 11.3, "highest_NQR_line_MHz": 5.73}, "Cl": {"Vzz_1e21_V_per_m2": 35.6, "asymmetry": 0.03, "Vzz_axis": "towards a neighbouring C", "isotope": "35Cl", "quadrupole_coupling_size_MHz": 70.3, "highest_NQR_line_MHz": 35.2}}}, "structure": {"cell": {"a": 7.267, "b": 7.343, "c": 10.415, "alpha": 92.82, "beta": 109.84, "gamma": 103.5}, "sites": [["C", "2i", -0.0069, 0.229, 0.4577], ["C", "2i", 0.0125, 0.3607, 0.6791], ["C", "2i", 0.1084, 0.3245, 0.5888], ["C", "2i", 0.1993, 0.6967, 0.3581], ["C", "2i", 0.2171, 0.8276, 0.5829], ["C", "2i", 0.2741, 0.1831, 0.9431], ["C", "2i", 0.3102, 0.7897, 0.4921], ["C", "2i", 0.3115, 0.6646, 0.2658], ["C", "2i", 0.2988, 0.0547, 0.0529], ["H", "2i", 0.0663, 0.1989, 0.3873], ["H", "2i", 0.1295, 0.3448, 0.0272], ["H", "2i", 0.2342, 0.6824, 0.1594], ["H", "2i", 0.2182, 0.9105, 0.0025], ["H", "2i", 0.272, 0.3723, 0.6231], ["H", "2i", 0.3076, 0.9028, 0.6853], ["H", "2i", 0.3314, 0.5214, 0.2639], ["H", "2i", 0.4615, 0.764, 0.3027], ["H", "2i", 0.4743, 0.8344, 0.525], ["H", "2i", 0.4596, 0.0635, 0.1005], ["O", "2i", 0.0746, 0.6104, 0.8904], ["O", "2i", 0.3345, 0.1536, 0.8505], ["O", "2i", 0.3705, 0.5639, 0.8398], ["N", "2i", 0.1838, 0.3249, 0.9508], ["S", "2i", 0.1719, 0.4863, 0.842], ["Cl", "2i", 0.2092, 0.1037, 0.1873]], "relaxed_in": "r²SCAN+rVV10", "starting_structure": "a measured one from the Crystallography Open Database"}, "ground_state": {"method": "r²SCAN+rVV10", "program": "dft", "energy_above_hull_meV_per_atom": 267, "magnetic_order": "none"}, "notes_on_the_results": {"notes": ["By Löwdin's projections, Cl's p orbital along the axis of Vzz holds 1.29 electrons, and the two across it 1.96 each on average. These counts move charge from anions to cations, so they compare only between sites with like neighbours, and to about 0.03 electron. In our tests such counts followed large changes of a gradient, but not always those of about 10%.", "The remaining notes are on the crystal's structure and ground state.", "Its volume ends 6% smaller than in the measured structure from which it began. The calculation leaves out thermal and zero-point expansion."]}, "run_times": {"this_property": ["r²SCAN+rVV10 single point with electric field gradients (50 atoms, 90 k-points): 17 s on 16 vCPUs (AMD EPYC).", "r²SCAN+rVV10 single point (50 atoms, 90 k-points): 34 s on 16 vCPUs (AMD EPYC).", "Together these used 14 vCPU-minutes."]}}